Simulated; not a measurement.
{"defect": "interstitial F", "stack": "amorphous HfO₂ between TiN(001) electrodes", "series": ["Interstitial F, in a stack of amorphous HfO₂ between TiN(001) electrodes, by its depth", "Interstitials in the middle of the oxide, in a stack of amorphous HfO₂ between TiN(001) electrodes, by the element", "Interstitial F in the middle of the oxide, for amorphous HfO₂ between electrodes, by the electrode"], "model": "The clean cell has 289 atoms and an area of 116 Å², with sides of 10.8 and 10.8 Å. It repeats the electrode and the oxide with no vacuum, so it's a shorted capacitor with two interfaces, whose outer planes of metal are 18.8 Å apart. The electrode is 5 atomic planes of rock-salt TiN(001). It has r²SCAN's lattice. The oxide has its exact formula, with no further oxygen for the electrode. So thin a glass lies partly in layers along the electrodes. The learned potential PET-MAD melted the oxide and cooled it over 19 ps to its bulk's density, with springs that kept the electrode whole and the layers from mixing. r²SCAN took the lowest of 3 such stacks, tried 14 local disturbances on it (none of the last round lowered it by over 0.06 eV), and relaxed its atoms and period. It is one model, and a real interface has many structures. A barrier comes from a straight line through the oxide's inner potentials, extended towards the metal, though in a glass they can bend. ", "method": "Plane-wave PAW DFT, with waves that fade out about a cutoff of 510 eV and end at 561, a shifted 2×2×1 k-mesh and 0.2 eV of Gaussian smearing, extrapolated to none. The meta-GGA r²SCAN and the screened hybrid HSE06 each relaxed all the atoms, and the meta-GGA LAK is a single point on r²SCAN's structures. Each functional's last run had a search for lower electronic states, and a free spin unless a note says otherwise. A hybrid gives the oxide the widest gap of these, and is the least suited to the metal. The learned potential PET-MAD relaxed 29 starts at this site. r²SCAN relaxed 3 of the resulting forms, and then the lowest with its ions moved as for a higher and a lower charge. HSE06 began from r²SCAN's lowest, from any near rival of another charge, and with those moves if a level lay near the Fermi level. Before r²SCAN's lowest form was chosen, another learned potential relaxed 64 distortions of the best so far, and r²SCAN relaxed 1 of the new forms that it gave. The lattice is the clean stack's. Every formation energy includes r²SCAN's step to a 4×4×1 mesh, which is −0.03 eV. The oxide's band edges are its bulk's in the same functional, lined up by the potential at its inner atoms. A glass's lie in the tails of its bands. The cell is neutral, so any charge on the defect comes from the electrodes, whose Fermi level sets it. Every value is for this cell's 8.6 × 10¹³ defects per cm², with no correction to a lone defect. Inside the oxide that density favours smaller charges, lowers a positive defect's levels and raises a negative one's. No value has vibrations or temperature.", "known_errors": "Against 10 measured barriers for electrons, in stacks with stoichiometric interfaces, HSE06 was 1.34 eV off on average (42% of their size), mostly too low. That failed our check, as it did no better between like cases than predicting no change. Against 8 measured barriers for electrons, in stacks with oxidised interfaces, HSE06 was 0.80 eV off on average (25% of their size), mostly too low. That failed our check, as it did no better between like cases than predicting no change. A defect's shift of the barrier had the measured sign in 9 of 9 cases in HSE06, as a median over sites, though 7 of those medians were under 0.1 eV. No formation energy or size of a shift was checked. Where this model's barriers differ from a real gate's, a defect inside the oxide can take another charge there, and its energy differs by about its charge times that. In r²SCAN, doubling the cell's area (at one k-point) lowered the formation energies of charged defects inside the oxide by 0.07 to 0.21 eV in HfO₂ (four cases, averaging 3.5% of their mean size) and by 0.4 to 0.5 eV in SiO₂ (three, 23%). It moved two in amorphous Al₂O₃ by −0.1 and +0.7 eV, the second of which had rebuilt the small cell's glass, and two at an interface by up to 0.06 eV. A harder search, from other random starts, agreed within 0.02 eV in 22 of 23 sampled cases, and lowered one O vacancy in a glass by 1.4 eV (23%). Both used only PET-MAD. Further starts from another learned potential lowered 5 of 50 cases by over 0.1 eV, by a median of 0.4 eV (19%) and up to 4.8, and the method says whether this case had those. No search annealed, so a lower form can still be missed, above all in a glass.", "notes": ["In HSE06 and r²SCAN the bonding also changed over 5 Å from the defect (Hf221–O253), which is particular to this model, and the bands' shifts include that dipole.", "Only places within 3 to 4 Å of one void were tried, and in a glass a search from 1 Å away has ended half an eV apart."], "conventions": "A formation energy exchanges atoms with F₂ molecules. Edges and peaks count from the Fermi level, and the near atoms' places from the defect, with z rising through the oxide from interface 1 to 2. The barrier runs from the Fermi level to the oxide's conduction edge, and HSE06's is for its own relaxed stack. The bands' shift fades towards a far electrode because the two are shorted. A peak is one in the density of Kohn–Sham states on the oxide's atoms near the defect, between −5 and +2.8 eV, and isn't a charge transition level. An orbital of both spins that lay wholly on those atoms would count as two states. The defect's charge state counts from the clean site, and is inferred from the count of electrons, the spin and the electrode's gain of Bader electrons, where those agree. Other charge states are given if they were found within 0.7 eV in r²SCAN, or 0.35 in HSE06. The electrode's gain is a tenth to four fifths of the charge, since the oxide's polarisation offsets part of it, and its outer layer can take part.", "formation_energy_eV": {"HSE06": -4.22, "LAK": -4.65, "r²SCAN": -4.54}, "inferred_charge_state": {"HSE06": "−1", "LAK": "−1", "r²SCAN": "−1"}, "agreement_of_the_functionals": {"formation_energy": "the same sign in all, with a spread of 0.43 eV, or 10% of its mean size"}, "relaxed_structure": {"HSE06": {"bonds_angstrom": {"F290": {"Hf138": 2.15, "Hf168": 2.18, "Hf260": 2.27}}, "new_bonds_between_host_atoms_angstrom": {"O146–Hf147": 2.25, "Hf164–O280": 2.03, "Hf192–O253": 2.19, "Hf199–O282": 2.19, "Hf233–O280": 2.03, "Hf277–O280": 2.46}, "broken_bonds_angstrom": {"Hf138–O280": 5.98, "O146–Hf164": 3.49, "Hf168–O280": 4.81, "Hf192–O282": 3.34, "Hf221–O253": 3.24, "Hf233–O287": 2.85, "Hf260–O280": 4.79}, "largest_move_of_a_host_atom_angstrom": {"within 5 Å": 4.88, "beyond": 0.59}, "near_atoms_angstrom": {"F290": [0.0, 0.0, 0.0], "Hf138": [-0.51, -1.37, -1.57], "Hf168": [-0.33, 1.81, 1.17], "Hf260": [1.69, -1.11, 1.03], "O250": [2.05, -0.47, -1.04], "O284": [-1.91, 0.45, 1.53], "O272": [0.41, 2.34], "O279": [-2.31, -0.77, -0.79], "O191": [-0.4, -1.98, 1.75], "O197": [1.41, 2.4, -0.09], "O149": [0.98, -2.65, -0.44], "O207": [-1.05, 0.36, -2.66], "O172": [-1.53, 2.47, -0.41], "Hf185": [-2.41, -1.54, 1.18], "Hf252": [2.55, 1.45, -1.51], "Hf187": [-2.76, 1.07, -1.49], "O169": [-1.64, -2.98, -0.34]}}, "r²SCAN": {"bonds_angstrom": {"F290": {"Hf138": 2.14, "Hf168": 2.17, "Hf260": 2.27}}, "new_bonds_between_host_atoms_angstrom": {"O146–Hf147": 2.25, "Hf164–O280": 2.03, "Hf192–O253": 2.22, "Hf233–O280": 2.03, "Hf277–O280": 2.45}, "broken_bonds_angstrom": {"Hf138–O280": 5.94, "O146–Hf164": 3.51, "Hf168–O280": 4.8, "Hf192–O282": 3.37, "Hf221–O253": 3.2, "Hf233–O287": 2.85, "Hf260–O280": 4.77}, "largest_move_of_a_host_atom_angstrom": {"within 5 Å": 4.86, "beyond": 0.52}}}, "other_minima_without_the_electronic_search": {"r²SCAN": [{"eV_higher": 1.12, "bonded_to": "three Hf"}, {"eV_higher": 1.21, "bonded_to": "three Hf"}, {"eV_higher": 1.32, "bonded_to": "two Hf"}]}, "electrons": {"HSE06": {"oxide_edges_nearest_the_defect_in_the_clean_stack_eV": {"valence": -4.33}, "those_edges_as_the_layer_of_defects_shifts_them_eV": {"valence": -4.11, "conduction": 1.45}, "peaks_that_it_adds_in_that_gap": "none found", "bader_electrons_gained_by_the_electrode": -0.4, "bader_charges": {"F290": -0.82, "Hf138": 2.77, "Hf168": 2.78, "Hf260": 2.75}, "their_changes_from_the_clean_stack": {"Hf138": 0.02, "Hf168": 0.0, "Hf260": 0.01}, "spin_on_the_near_atoms_muB": 0.0, "shift_of_the_oxide's_bands_eV_by_distance_from_that_interface": {"4 Å": 0.29, "7 Å": 0.29, "10 Å": 0.21, "13 Å": 0.09, "15 Å": 0.08}}, "LAK": {"oxide_edges_nearest_the_defect_in_the_clean_stack_eV": {"valence": -3.71}, "those_edges_as_the_layer_of_defects_shifts_them_eV": {"valence": -3.49, "conduction": 1.09}, "peaks_that_it_adds_in_that_gap": "none found", "bader_electrons_gained_by_the_electrode": -0.42, "bader_charges": {"F290": -0.82, "Hf138": 2.77, "Hf168": 2.79, "Hf260": 2.75}, "their_changes_from_the_clean_stack": {"Hf138": 0.01, "Hf168": 0.0, "Hf260": 0.01}, "spin_on_the_near_atoms_muB": 0.0, "shift_of_the_oxide's_bands_eV_by_distance_from_that_interface": {"4 Å": 0.28, "7 Å": 0.29, "10 Å": 0.2, "13 Å": 0.12, "15 Å": 0.08}}, "r²SCAN": {"oxide_edges_nearest_the_defect_in_the_clean_stack_eV": {"valence": -3.55}, "those_edges_as_the_layer_of_defects_shifts_them_eV": {"valence": -3.34}, "peaks_that_it_adds_in_that_gap": "none found", "bader_electrons_gained_by_the_electrode": -0.39, "bader_charges": {"F290": -0.81, "Hf138": 2.72, "Hf168": 2.74, "Hf260": 2.7}, "their_changes_from_the_clean_stack": {"Hf138": 0.02, "Hf168": 0.0, "Hf260": 0.01}, "spin_on_the_near_atoms_muB": 0.0, "shift_of_the_oxide's_bands_eV_by_distance_from_that_interface": {"4 Å": 0.26, "7 Å": 0.28, "10 Å": 0.19, "13 Å": 0.11, "15 Å": 0.08}}}, "run_times": ["search of the defect's forms with the learned potential PET-MAD (290 atoms): 386 s on 16 vCPUs (Intel Xeon).", "relaxation with r²SCAN, 2 runs (289 atoms): 139 to 1,239 s each on 16 vCPUs (AMD EPYC, Intel Xeon 6975P-C).", "single point with r²SCAN, 4 runs (289 to 290 atoms): 343 to 2,051 s each on 32 vCPUs (AMD EPYC, AMD EPYC 9755).", "relaxation with r²SCAN, 6 runs (290 atoms): 354 to 2,009 s each on 32 vCPUs (AMD EPYC, AMD EPYC 9755, Intel Xeon).", "relaxations with a learned potential, and not DFT (290 atoms): 15 s on one shared H100.", "single point with HSE06 (289 atoms): 304 s on one H200.", "relaxation with HSE06 (289 atoms): 69 s on one H200.", "single point with HSE06, 2 runs (289 to 290 atoms): 296 to 336 s each on one H100.", "relaxation with HSE06 (290 atoms): 4,479 s on 60 vCPUs (Intel Xeon).", "run in the DFT code that needed a larger machine (290 atoms): 3,452 s on 60 vCPUs (AMD EPYC).", "relaxation with HSE06 (289 atoms): 67 s on one H100.", "single point with LAK, 2 runs (289 to 290 atoms): 721 to 2,270 s each on 32 vCPUs (AMD EPYC, AMD EPYC 9755)."]}